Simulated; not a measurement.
{"formula": "Ba2CaF6", "space_group": "Immm", "property": "point defect", "of": {"defect": "La on Ca's site"}, "method": {"name": "HSE06 supercell at one k-point, with the atoms held where r²SCAN left them after a search in PBEsol, and corrected for its size", "program": "VASP 6.6.1, with our DFT code for the band gap and the permittivities, and pydefect 0.10.1 for the correction"}, "notes": ["Charges from +1 to −3 were calculated, in a supercell of 72 atoms whose images lie 10.3 Å apart. There, at one mean-value k-point, away from Γ, VASP relaxed 23 defect structures with PBEsol, and then, with r²SCAN, the best at each charge that the defect held. A relaxation stops, often at its first step in the second functional, once it is predicted to gain under 4 meV more in the first or 8 meV in the second, and that gain is counted. One that runs out of steps may have up to 50 meV left. The size correction (after Kumagai and Oba) uses a static permittivity of 7.6 to 11.1 by axis.", "VASP then ran HSE06 on five of the defect's structures and on the perfect cell, with the atoms held. Those are the states that were stable in r²SCAN or might become so, with any other spin that lay lowest in PBEsol but that neither of the two could hold, and the hybrid hasn't tested any other charge. The valence-band top is the perfect cell's highest level, moved by r²SCAN's step from its k-point to the true top, and the gap of 8.7 eV is HSE06's by our DFT code.", "This La has its usual valence at a charge of +1, so at −2 the last electrons may be trapped on the host's atoms beside it. Only the nearest neighbours are listed, so longer bonds may be left out.", "The remaining notes are on the crystal's structure and ground state.", "The gap of a halide in r²SCAN is typically 25 to 35% too narrow, by our tests."], "caution": "Some of these results are doubtful; see the notes after them.", "values": {"host_band_gap_eV": 8.66, "stable_charges": null, "transition_levels": [{"charges": "+1/0", "above_valence_band_eV": null, "below_conduction_band_eV": null}, {"charges": "0/-2", "above_valence_band_eV": null, "below_conduction_band_eV": null}]}, "structure": {"cell": {"a": 4.219, "b": 5.993, "c": 12.493}, "sites": [["Ba", "4i", 0, 0, 0.3368], ["Ca", "2a", 0, 0, 0], ["F", "4h", 0, 0.278, 0.5], ["F", "8l", 0, 0.2347, 0.1536]], "relaxed_in": "r²SCAN", "starting_structure": "a calculated one from the Alexandria database"}, "ground_state": {"method": "r²SCAN", "program": "our DFT code", "energy_above_hull_meV_per_atom": 43, "magnetic_order": "none"}, "notes_on_the_results": {"notes": ["The study in r²SCAN has these doubts. At a charge of 0 the electron settles on La, whose empty 4f levels r²SCAN puts too low, so that charge's energy and levels aren't settled. At a charge of −1 the electron settles on La, whose empty 4f levels r²SCAN puts too low, so that charge's energy and levels aren't settled. At a charge of −2, but for the move of the conduction-band bottom to HSE06's, electrons are bound hardly more deeply than in the perfect crystal, if at all, and may lie on the host. So that charge isn't counted. Whether a charge more negative than 0 is stable isn't known, since that turns on an energy that this method can't give. The hybrid ran only on its structures, so a level beside a charge of 0, −1 and −2 isn't settled here either.", "As the Fermi level rises through the gap, the defect's charge seems to go from +1 to 0, then −2. (+1/0) isn't settled, and came out 7.81 eV above the valence-band top and 0.85 eV below the conduction-band bottom. (0/−2) isn't settled, and came out 8.46 eV above the valence-band top and 0.19 eV below the conduction-band bottom. It takes more than one electron at once, but there the charge −1 lies 0.07 eV higher, so near that a negative U isn't shown.", "Counting from the valence-band top, the study from r²SCAN's energies, in the same gap, has (+1/0) at 7.62 eV; (0/−1) at 8.32 eV; (−1/−2) at 8.33 eV. Not all of that study's levels are settled.", "At a charge of +1, it has 8 F at 2.43 Å, where Ca had 8 F at 2.38 to 2.49 Å. At a charge of 0, with one unpaired electron and 41% of the atoms' spin on one La, it has 8 F at 2.43 to 2.51 Å, where Ca had 8 F at 2.38 to 2.49 Å. At a charge of −2, with one unpaired electron and 40% of the atoms' spin on one La and two Ba, it has 8 F at 2.44 to 2.51 Å, where Ca had 8 F at 2.38 to 2.49 Å.", "Where La has a partly filled d or f shell, its levels are less sure, since its structures and spins come from semilocal functionals, and a hybrid too can misplace such a shell. That near the conduction-band bottom, and at so high a charge, (0/−2) may not lie in the gap at all, given the error of the correction for the cell's size.", "In r²SCAN another spin lay about as low at a charge of −1 and −2. The hybrid may not have been run with that spin, so such a charge may be more stable than it seems here.", "HSE06 often makes so wide a gap too narrow, by a few tenths of an eV or, in the widest, by over 2 eV, so levels may lie further from one edge or both than is given, and one just inside the true gap may be missed."], "on_the_method": {"known_error": "Twenty donors' levels were 0.13 eV from measured ones on average, but the eight deeper than 0.1 eV were 0.3 off and the worst 1.2."}}, "run_times": {"this_property": ["Our DFT code, r²SCAN single point (9 atoms, 64 k-points): 6 s on 4 vCPUs (Intel Xeon).", "Our DFT code, HSE06 single point with band energies (9 atoms, 48 k-points, bands at 5 k-points): 29 s on 16 vCPUs (AMD EPYC).", "Our DFT code, r²SCAN single point with band energies (9 atoms, 135 k-points, bands at 4 k-points): 9 s on 4 vCPUs (Intel Xeon).", "Our DFT code, r²SCAN DFPT Γ-point phonons, permittivity and Born charges with their ground state (9 atoms, 64 k-points, further k-points of its own for the field's response): 17 s on 16 vCPUs (AMD EPYC).", "pydefect, finite-size charge corrections, 30 runs: 2 to 3 s each on 4 vCPUs, summing to 67 s.", "Its runs, timed or not, include those on the perfect crystal, and the semilocal search for the defect's structures."]}}